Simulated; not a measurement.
{"series": "addition to dangling bonds, as the site changes (reaction: C₂H₄(g) → C₂H₄*; crystal: Si; face: (001)-2×1; cover of the other sites: none; site's atoms: Ge and Ge)", "what_changes": "the site", "about": "These values are gathered from the members' own records, and the series may have further members that aren't given here. A pair of members is compared in the methods that have both. The methods disagree on it if two put it in opposite orders, each by more than any stated margin, and it's otherwise too close to tell if one is within that margin. Signs are counted likewise. A percentage is null where the mean size is within the margin. Agreement between methods doesn't show that they're right.", "quantities": [{"quantity": "the barrier from the lowest earlier minimum on the surface to the saddle, in eV", "methods_and_checks": ["Plane-wave PAW DFT on slabs in the DFT code, with no zero-point terms. A learned potential proposed the structures, r²SCAN+rVV10 converged them, and any other method is a single point on those. This sort of step missed our check against measurements. Against the measured activation energy of acetylene's sticking on Si(001), with zero-point terms added and the lowest of our mechanisms, r²SCAN+rVV10 was 0.50 eV too low (311% of its size). On the same structures the error was 0.48 eV (302%) in HSE06-D3(BJ), 0.41 eV (255%) in rev-vdW-DF2, 0.01 eV (6%) in RPBE. An apparent activation energy of sticking is only a rough measure of the saddle's energy from the gas. RPBE has no dispersion term, so can put a state that dispersion binds, as it does a large adsorbed molecule, far too high. The methods' agreement is therefore also counted without it."], "members": [{"member": "at neighbouring atoms of two dimers in one row (bare Ge and bare Ge)", "note": "Its own record lists a doubt.", "r²SCAN+rVV10": 0.24, "HSE06-D3(BJ)": 0.32, "rev-vdW-DF2": 0.21, "RPBE": 0.17}, {"member": "at the two atoms of one dimer (bare Ge and bare Ge)", "r²SCAN+rVV10": 0.29, "HSE06-D3(BJ)": 0.36, "rev-vdW-DF2": 0.31, "RPBE": 0.26}], "agreement": {"margin": 0.03, "all methods but RPBE": {"on_each_member's_sign": {"agree": 2, "disagree": 0}, "on_each_pair's_order": {"agree": 1, "disagree": 0}}, "all methods": {"on_each_member's_sign": {"agree": 2, "disagree": 0}, "on_each_pair's_order": {"agree": 1, "disagree": 0}}, "HSE06-D3(BJ) against r²SCAN+rVV10": {"on_each_member's_sign": {"agree": 2, "disagree": 0}, "on_each_pair's_order": {"agree": 1, "disagree": 0}, "mean_difference": 0.075, "mean_absolute_difference_as_percent_of_the_mean_size": 28.3, "mean_absolute_difference_in_changes_between_members_as_percent_of_their_mean_size": 20.0}, "rev-vdW-DF2 against r²SCAN+rVV10": {"on_each_member's_sign": {"agree": 2, "disagree": 0}, "on_each_pair's_order": {"agree": 1, "disagree": 0}, "mean_difference": -0.005, "mean_absolute_difference_as_percent_of_the_mean_size": 9.4, "mean_absolute_difference_in_changes_between_members_as_percent_of_their_mean_size": 100.0}, "RPBE against r²SCAN+rVV10": {"on_each_member's_sign": {"agree": 2, "disagree": 0}, "on_each_pair's_order": {"agree": 1, "disagree": 0}, "mean_difference": -0.05, "mean_absolute_difference_as_percent_of_the_mean_size": 18.9, "mean_absolute_difference_in_changes_between_members_as_percent_of_their_mean_size": 80.0}}}, {"quantity": "the largest rise on the whole way from the reactants to the products, any desorption included, in eV", "methods_and_checks": ["Plane-wave PAW DFT on slabs in the DFT code, with no zero-point terms. A learned potential proposed the structures, r²SCAN+rVV10 converged them, and any other method is a single point on those. This sort of step missed our check against measurements. Against the measured activation energy of acetylene's sticking on Si(001), with zero-point terms added and the lowest of our mechanisms, r²SCAN+rVV10 was 0.50 eV too low (311% of its size). On the same structures the error was 0.48 eV (302%) in HSE06-D3(BJ), 0.41 eV (255%) in rev-vdW-DF2, 0.01 eV (6%) in RPBE. An apparent activation energy of sticking is only a rough measure of the saddle's energy from the gas. RPBE has no dispersion term, so can put a state that dispersion binds, as it does a large adsorbed molecule, far too high. The methods' agreement is therefore also counted without it."], "members": [{"member": "at neighbouring atoms of two dimers in one row (bare Ge and bare Ge)", "note": "Its own record lists a doubt.", "r²SCAN+rVV10": 0.24, "HSE06-D3(BJ)": 0.32, "rev-vdW-DF2": 0.21, "RPBE": 0.17}, {"member": "at the two atoms of one dimer (bare Ge and bare Ge)", "r²SCAN+rVV10": 0.29, "HSE06-D3(BJ)": 0.36, "rev-vdW-DF2": 0.31, "RPBE": 0.26}], "agreement": {"margin": 0.03, "all methods but RPBE": {"on_each_member's_sign": {"agree": 2, "disagree": 0}, "on_each_pair's_order": {"agree": 1, "disagree": 0}}, "all methods": {"on_each_member's_sign": {"agree": 2, "disagree": 0}, "on_each_pair's_order": {"agree": 1, "disagree": 0}}, "HSE06-D3(BJ) against r²SCAN+rVV10": {"on_each_member's_sign": {"agree": 2, "disagree": 0}, "on_each_pair's_order": {"agree": 1, "disagree": 0}, "mean_difference": 0.075, "mean_absolute_difference_as_percent_of_the_mean_size": 28.3, "mean_absolute_difference_in_changes_between_members_as_percent_of_their_mean_size": 20.0}, "rev-vdW-DF2 against r²SCAN+rVV10": {"on_each_member's_sign": {"agree": 2, "disagree": 0}, "on_each_pair's_order": {"agree": 1, "disagree": 0}, "mean_difference": -0.005, "mean_absolute_difference_as_percent_of_the_mean_size": 9.4, "mean_absolute_difference_in_changes_between_members_as_percent_of_their_mean_size": 100.0}, "RPBE against r²SCAN+rVV10": {"on_each_member's_sign": {"agree": 2, "disagree": 0}, "on_each_pair's_order": {"agree": 1, "disagree": 0}, "mean_difference": -0.05, "mean_absolute_difference_as_percent_of_the_mean_size": 18.9, "mean_absolute_difference_in_changes_between_members_as_percent_of_their_mean_size": 80.0}}}, {"quantity": "the saddle's energy from the gas, in eV", "methods_and_checks": ["Plane-wave PAW DFT on slabs in the DFT code, with no zero-point terms. A learned potential proposed the structures, r²SCAN+rVV10 converged them, and any other method is a single point on those. This sort of step missed our check against measurements. Against the measured activation energy of acetylene's sticking on Si(001), with zero-point terms added and the lowest of our mechanisms, r²SCAN+rVV10 was 0.50 eV too low (311% of its size). On the same structures the error was 0.48 eV (302%) in HSE06-D3(BJ), 0.41 eV (255%) in rev-vdW-DF2, 0.01 eV (6%) in RPBE. An apparent activation energy of sticking is only a rough measure of the saddle's energy from the gas. RPBE has no dispersion term, so can put a state that dispersion binds, as it does a large adsorbed molecule, far too high. The methods' agreement is therefore also counted without it."], "members": [{"member": "at neighbouring atoms of two dimers in one row (bare Ge and bare Ge)", "note": "Its own record lists a doubt.", "r²SCAN+rVV10": -0.47, "HSE06-D3(BJ)": -0.43, "rev-vdW-DF2": -0.38, "RPBE": 0.11}, {"member": "at the two atoms of one dimer (bare Ge and bare Ge)", "r²SCAN+rVV10": -0.54, "HSE06-D3(BJ)": -0.49, "rev-vdW-DF2": -0.39, "RPBE": 0.1}], "agreement": {"margin": 0.03, "all methods but RPBE": {"on_each_member's_sign": {"agree": 2, "disagree": 0}, "on_each_pair's_order": {"agree": 0, "disagree": 0, "too_close_to_tell": 1}}, "all methods": {"on_each_member's_sign": {"agree": 0, "disagree": 2}, "on_each_pair's_order": {"agree": 0, "disagree": 0, "too_close_to_tell": 1}}, "HSE06-D3(BJ) against r²SCAN+rVV10": {"on_each_member's_sign": {"agree": 2, "disagree": 0}, "on_each_pair's_order": {"agree": 1, "disagree": 0}, "mean_difference": 0.045, "mean_absolute_difference_as_percent_of_the_mean_size": 8.9, "mean_absolute_difference_in_changes_between_members_as_percent_of_their_mean_size": 14.3}, "rev-vdW-DF2 against r²SCAN+rVV10": {"on_each_member's_sign": {"agree": 2, "disagree": 0}, "on_each_pair's_order": {"agree": 0, "disagree": 0, "too_close_to_tell": 1}, "mean_difference": 0.12, "mean_absolute_difference_as_percent_of_the_mean_size": 23.8, "mean_absolute_difference_in_changes_between_members_as_percent_of_their_mean_size": 85.7}, "RPBE against r²SCAN+rVV10": {"on_each_member's_sign": {"agree": 0, "disagree": 2}, "on_each_pair's_order": {"agree": 0, "disagree": 0, "too_close_to_tell": 1}, "mean_difference": 0.61, "mean_absolute_difference_as_percent_of_the_mean_size": 120.8, "mean_absolute_difference_in_changes_between_members_as_percent_of_their_mean_size": 85.7}}}, {"quantity": "the adsorption energy, in eV", "methods_and_checks": ["Plane-wave PAW DFT on slabs in the DFT code, with no zero-point terms. A learned potential proposed the structures, r²SCAN+rVV10 converged them, and any other method is a single point on those. This sort of step missed our check against measurements. Against the measured activation energy of acetylene's sticking on Si(001), with zero-point terms added and the lowest of our mechanisms, r²SCAN+rVV10 was 0.50 eV too low (311% of its size). On the same structures the error was 0.48 eV (302%) in HSE06-D3(BJ), 0.41 eV (255%) in rev-vdW-DF2, 0.01 eV (6%) in RPBE. An apparent activation energy of sticking is only a rough measure of the saddle's energy from the gas. RPBE has no dispersion term, so can put a state that dispersion binds, as it does a large adsorbed molecule, far too high. The methods' agreement is therefore also counted without it."], "members": [{"member": "at neighbouring atoms of two dimers in one row (bare Ge and bare Ge)", "note": "Its own record lists a doubt.", "r²SCAN+rVV10": -0.71, "HSE06-D3(BJ)": -0.75, "rev-vdW-DF2": -0.59, "RPBE": -0.06}, {"member": "at the two atoms of one dimer (bare Ge and bare Ge)", "r²SCAN+rVV10": -0.83, "HSE06-D3(BJ)": -0.84, "rev-vdW-DF2": -0.7, "RPBE": -0.16}], "agreement": {"margin": 0.03, "all methods but RPBE": {"on_each_member's_sign": {"agree": 2, "disagree": 0}, "on_each_pair's_order": {"agree": 1, "disagree": 0}}, "all methods": {"on_each_member's_sign": {"agree": 2, "disagree": 0}, "on_each_pair's_order": {"agree": 1, "disagree": 0}}, "HSE06-D3(BJ) against r²SCAN+rVV10": {"on_each_member's_sign": {"agree": 2, "disagree": 0}, "on_each_pair's_order": {"agree": 1, "disagree": 0}, "mean_difference": -0.025, "mean_absolute_difference_as_percent_of_the_mean_size": 3.2, "mean_absolute_difference_in_changes_between_members_as_percent_of_their_mean_size": 25.0}, "rev-vdW-DF2 against r²SCAN+rVV10": {"on_each_member's_sign": {"agree": 2, "disagree": 0}, "on_each_pair's_order": {"agree": 1, "disagree": 0}, "mean_difference": 0.125, "mean_absolute_difference_as_percent_of_the_mean_size": 16.2, "mean_absolute_difference_in_changes_between_members_as_percent_of_their_mean_size": 8.3}, "RPBE against r²SCAN+rVV10": {"on_each_member's_sign": {"agree": 2, "disagree": 0}, "on_each_pair's_order": {"agree": 1, "disagree": 0}, "mean_difference": 0.66, "mean_absolute_difference_as_percent_of_the_mean_size": 85.7, "mean_absolute_difference_in_changes_between_members_as_percent_of_their_mean_size": 16.7}}}, {"quantity": "the reaction energy, in eV", "methods_and_checks": ["Plane-wave PAW DFT on slabs in the DFT code, with no zero-point terms. A learned potential proposed the structures, r²SCAN+rVV10 converged them, and any other method is a single point on those. This sort of step missed our check against measurements. Against the measured activation energy of acetylene's sticking on Si(001), with zero-point terms added and the lowest of our mechanisms, r²SCAN+rVV10 was 0.50 eV too low (311% of its size). On the same structures the error was 0.48 eV (302%) in HSE06-D3(BJ), 0.41 eV (255%) in rev-vdW-DF2, 0.01 eV (6%) in RPBE. An apparent activation energy of sticking is only a rough measure of the saddle's energy from the gas. RPBE has no dispersion term, so can put a state that dispersion binds, as it does a large adsorbed molecule, far too high. The methods' agreement is therefore also counted without it."], "members": [{"member": "at neighbouring atoms of two dimers in one row (bare Ge and bare Ge)", "note": "Its own record lists a doubt.", "r²SCAN+rVV10": -1.44, "HSE06-D3(BJ)": -1.41, "rev-vdW-DF2": -0.92, "RPBE": -0.42}, {"member": "at the two atoms of one dimer (bare Ge and bare Ge)", "r²SCAN+rVV10": -1.46, "HSE06-D3(BJ)": -1.47, "rev-vdW-DF2": -1.12, "RPBE": -0.62}], "agreement": {"margin": 0.03, "all methods but RPBE": {"on_each_member's_sign": {"agree": 2, "disagree": 0}, "on_each_pair's_order": {"agree": 0, "disagree": 0, "too_close_to_tell": 1}}, "all methods": {"on_each_member's_sign": {"agree": 2, "disagree": 0}, "on_each_pair's_order": {"agree": 0, "disagree": 0, "too_close_to_tell": 1}}, "HSE06-D3(BJ) against r²SCAN+rVV10": {"on_each_member's_sign": {"agree": 2, "disagree": 0}, "on_each_pair's_order": {"agree": 0, "disagree": 0, "too_close_to_tell": 1}, "mean_difference": 0.01, "mean_absolute_difference_as_percent_of_the_mean_size": 1.4, "mean_absolute_difference_in_changes_between_members_as_percent_of_their_mean_size": null}, "rev-vdW-DF2 against r²SCAN+rVV10": {"on_each_member's_sign": {"agree": 2, "disagree": 0}, "on_each_pair's_order": {"agree": 0, "disagree": 0, "too_close_to_tell": 1}, "mean_difference": 0.43, "mean_absolute_difference_as_percent_of_the_mean_size": 29.7, "mean_absolute_difference_in_changes_between_members_as_percent_of_their_mean_size": null}, "RPBE against r²SCAN+rVV10": {"on_each_member's_sign": {"agree": 2, "disagree": 0}, "on_each_pair's_order": {"agree": 0, "disagree": 0, "too_close_to_tell": 1}, "mean_difference": 0.93, "mean_absolute_difference_as_percent_of_the_mean_size": 64.1, "mean_absolute_difference_in_changes_between_members_as_percent_of_their_mean_size": null}}}]}